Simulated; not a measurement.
{"formula": "NiIrZnSn", "space_group": "F-43m", "property": "Bader charges", "method": {"name": "r²SCAN, with Bader's analysis of the density", "program": "our DFT code", "known_error": "In our tests on over 100 crystals, our DFT code's and VASP's mean charges of an element differed by 0.01 e in the median, and by about 0.3 e at most, in perchlorates, where our DFT code's match a calculation with all the electrons."}, "notes": ["A Bader charge is not an oxidation state: in a salt it's usually smaller, and in an alloy it also counts how the atoms share the space.", "Our own script averages the atoms' charges, and gives any maximum of the density on a bond between two like atoms of a non-metal or metalloid to those atoms.", "Electrons between the atoms, as in an electride, count as an atom's unless the density has a maximum there.", "The values leave out spin–orbit coupling."], "caution": "The crystal's structure or ground state is in some doubt; see the notes after the results.", "structure": {"cell": {"a": 6.155}, "sites": [["Ni", "4a", 0, 0, 0], ["Ir", "4b", 0.5, 0.5, 0.5], ["Zn", "4c", 0.25, 0.25, 0.25], ["Sn", "4d", 0.75, 0.75, 0.75]], "relaxed_in": "r²SCAN", "starting_structure": "a calculated one from the Alexandria database"}, "values": {"mean_charges_e": {"Ni": -0.07, "Ir": -1.21, "Zn": 0.51, "Sn": 0.77}, "mean_basin_volumes_Å3": {"Ni": 12.3, "Ir": 20.1, "Zn": 11.0, "Sn": 14.9}}, "ground_state": {"method": "r²SCAN", "program": "our DFT code", "energy_above_hull_meV_per_atom": 119, "magnetic_order": "ferromagnetic", "kind_of_order_is_decided_in_this_method": false}, "notes_on_the_results": {"notes": ["The remaining notes are on the crystal's structure and ground state.", "The magnetic order is undecided, since the lowest states are too close to rank with confidence. DFT often gives a metal weak moments that the real one lacks, so this one's may not be real."]}, "run_times": {"this_property": ["Our DFT code, r²SCAN single point with Bader charges (4 atoms, 15×15×15 k-mesh, spin-polarised): 1.9 min on 4 vCPUs (Intel Xeon)."]}}